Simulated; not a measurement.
{"step": "CH3N(C)CHCH(O)N(CH3)CH3* → CH3N(C)CHCH(O)N(CH2)CH3* + H*", "face": "Co(0001)", "about": "Part of a network of reactions for the thermal atomic layer deposition of Co on itself. The slab was cut from the crystal at rev-vdW-DF2's lattice (a = 2.478, c = 4.003 Å), and is 6.0 Å thick, with its lowest 50% of atoms held. It's a magnet in rev-vdW-DF2, with up to 1.7 μB on an atom, and the learned potentials that proposed its structures take no spin. In rev-vdW-DF2's tests of this slab with Cl, CO and an adatom, a finer k-mesh than the energies' moved an energy of adsorption by up to 0.02 eV (1.2%), a wider cell (where the site was the same) by 0.01 eV (0.7%), and more held layers by 0.02 eV (0.9%), where the percentages are of those energies' mean size. r²SCAN+rVV10 makes the clean slab a stronger magnet than rev-vdW-DF2 does (1.80 μB an atom against 1.67), and can stand apart on it: counted from CH₄ and H₂, it puts a C atom 0.67 eV higher, against at most 0.13 on the pure metals without spin.", "method": "Plane-wave PAW DFT in our DFT code. rev-vdW-DF2 made the structures and vibrations, from starts that learned potentials proposed, and r²SCAN+rVV10, optB88-vdW and RPBE are single points on those structures. optB88-vdW is close kin to rev-vdW-DF2, so their agreement shows little, and RPBE has no dispersion, so it binds large fragments too weakly. A star marks what is adsorbed. Each fragment is alone in its cell on a clean face, where a film that grows is crowded and rough. Energies are electronic, with no zero-point energy unless they say so. The slab is Co64, with its lowest 32 atoms held, in a cell of 0.85 nm² by 22.5 Å, with a dipole correction. Its k-mesh is 2×2 shifted for structures and 3×3 shifted for energies, which are extrapolated from a Gaussian smearing of 0.2 eV. Each energy had a search for lower electronic states. rev-vdW-DF2's also tested for a magnet, and the other methods have spin only where it found one. Wavenumbers are with the slab held still, so by the reduced mass the stretch of a bond to one of its atoms is too low, by up to about half where that atom is much the lighter. Reactants and products are each at their lowest found, and apart, from runs that aren't among those timed here. Atoms count as bonded within 1.22 times the sum of their covalent radii plus 0.1 Å, and hollows of different stacking aren't told apart.", "search": "The learned potential PET-MAD began 18 scans and 40 guesses with the bonds half made, and refined the lowest, which it also tried at 24 other places. Another learned potential climbed from 32 copies of the lowest tops. DFT tried 2 of the lowest paths, and a lower one may exist. Moves between sites and conformers are taken to be faster than the step. One calculator jumped between all these structures, which is the likely cause of any warning on its trajectory's energy.", "known_errors": ["Against 15 barriers of small molecules on Ru, Rh, Ir and NiAl, derived from measurements (three are those of functionals that match molecular beams, one of them RPBE), the mean absolute error was 0.41 eV (46% of the mean size) in rev-vdW-DF2, 0.50 (55%) in r²SCAN+rVV10, 0.35 (39%) in optB88-vdW and 0.16 (18%) in RPBE. On average rev-vdW-DF2 put the 7 from the gas 0.56 eV (77%) too low, the 5 splittings on the surface 0.29 eV (31%) too low and the 3 recombinations 0.28 eV (22%) too high. In rev-vdW-DF2, 29 differences between them of over 0.2 eV (0.87 on average) were 58% off, and 86% had the right sign. So rev-vdW-DF2 missed our pass mark (0.2 eV and 25%, with differences under 50% off and 85% right in sign). RPBE met it. Trends between faces are barely tested. No measured case had a halogen, a precursor or a large ligand, or was on Mo or a silicide.", "A random 162 steps were searched again on PET-MAD alone, about three times as hard and from another seed. In rev-vdW-DF2 its top was over 0.1 eV lower (about 14% of a typical barrier) in 24, and that much higher in 11. Only 10 of the lower ones were converged saddles that lead to the products, and those were at most 0.5 eV lower.", "As a test of the program alone, VASP made r²SCAN+rVV10 single points on the same structures for 1099 steps of smaller fragments without spin. Its barriers differed from our DFT code's by a mean 0.004 eV (0.6% of their mean size), and by at most 0.03."], "outcome": "The top is a saddle that was converged on DFT's forces, with a negative curvature along its mode. DFT relaxations from its two sides gave the structures before and after it. Those could stop at 0.05 eV/Å, so either may be a shelf and no true minimum.", "top_above_the_reactants_eV": {"rev-vdW-DF2": 0.97, "r²SCAN+rVV10": 1.13, "optB88-vdW": 1.08, "RPBE": 1.19, "range": "0.22 eV, 20% of their mean size (0.16 eV without RPBE)"}, "reaction_energy_eV": {"rev-vdW-DF2": 0.02, "r²SCAN+rVV10": 0.07, "optB88-vdW": 0.18, "RPBE": 0.3, "range": "0.28 eV, 196% of their mean size (0.16 eV without RPBE)", "signs": "too near zero to tell"}, "rates": {"about": "By transition-state theory, at kT/h over the highest in free energy of the top and the two sides, with no tunnelling, diffusion or count of equivalent paths. Where two fragments meet, a constant is per site, and is to be multiplied by both coverages. The adsorbate's atoms vibrate harmonically on a rigid slab, with imaginary modes and those under 50 cm⁻¹ raised to that, which understates the entropy of what is loosely bound.", "°C": [200, 300, 400], "forward": {"rev-vdW-DF2_zero_point_change_to_the_top_eV": -0.18, "rev-vdW-DF2_prefactor_over_the_top_at_300_°C_per_s": "5.6e+12", "log10_rate_constant_per_s": {"rev-vdW-DF2": [4.2, 5.8, 6.9], "r²SCAN+rVV10": [2.5, 4.3, 5.6], "optB88-vdW": [3.0, 4.8, 6.0], "RPBE": [1.9, 3.8, 5.2], "range": [2.3, 2.0, 1.7], "range_without_RPBE": [1.7, 1.5, 1.3]}}, "backward": {"rev-vdW-DF2_zero_point_change_to_the_top_eV": 0.0, "rev-vdW-DF2_prefactor_over_the_top_at_300_°C_per_s": "1.1e+13", "log10_rate_constant_per_s": {"rev-vdW-DF2": [2.9, 4.7, 6.0], "r²SCAN+rVV10": [1.6, 3.7, 5.1], "optB88-vdW": [3.3, 5.1, 6.3], "RPBE": [3.5, 5.2, 6.4], "range": [1.9, 1.5, 1.3], "range_without_RPBE": [1.7, 1.4, 1.2]}}}, "in_rev-vdW-DF2": {"apart": {"CH3N(C)CHCH(O)N(CH3)CH3*": "C to 3 Co; N to 1 Co (×2); C to 1 Co; O to 1 Co", "CH3N(C)CHCH(O)N(CH2)CH3*": "C to 3 Co; N to 1 Co (×2); C to 1 Co; O to 1 Co; C to 2 Co", "H*": "H to 3 Co"}, "along_the_path": {"before": {"eV_against_the_top_on_the_structures_mesh": -0.96, "parting_C17–H18_Å": 1.1, "bonded": "C to 3 Co; N to 1 Co (×2); C to 1 Co; O to 1 Co"}, "top": {"eV_against_the_top_on_the_structures_mesh": 0.0, "parting_C17–H18_Å": 1.54, "bonded": "C to 3 Co; N to 1 Co (×2); C to 1 Co (×2); O to 1 Co; H to 1 Co"}, "after": {"eV_against_the_top_on_the_structures_mesh": -0.72, "parting_C17–H18_Å": 2.56, "bonded": "C to 3 Co; N to 1 Co (×2); C to 1 Co (×2); O to 1 Co; H to 3 Co"}}, "at_the_top": {"bonds_to_the_slab_Å": {"C1–Co(s)": [1.84, 1.85, 1.92], "N2–Co(s)": [2.12], "C7–Co(s)": [2.0], "O11–Co(s)": [1.9], "N12–Co(s)": [2.08], "C17–Co(s)": [2.12], "H18–Co(s)": [1.53]}, "own_bonds_Å": {"C1–N2": 1.38, "N2–C3": 1.47, "N2–C7": 1.48, "C7–C9": 1.53, "C9–O11": 1.37, "C9–N12": 1.53, "N12–C13": 1.49, "N12–C17": 1.48}, "bader_charge_e": -1.29, "bader_charges_e": {"C1": -0.1, "N2": -1.04, "C3": 0.3, "C7": 0.11, "C9": 0.83, "O11": -1.06, "N12": -0.9, "C13": 0.28, "C17": 0.13}, "work_function_eV": {"clean": 5.21, "with_it": 3.77}, "d_band_centre_of_the_bonded_atoms_when_clean_eV": -1.39, "moment_of_the_cell_μB": {"clean": 106.89, "with_it": 103.55}, "largest_move_of_a_slab_atom_Å": 0.13, "wavenumbers_cm-1": "998i 104 118 135 182 194 206 243 273 292 301 306 332 337 381 409 435 475 498 543 561 618 686 714 800 837 885 907 967 1013 1033 1085 1098 1102 1120 1143 1178 1203 1256 1269 1277 1303 1375 1381 1407 1422 1423 1435 1447 1871 2743 2885 2891 2909 2922 2981 2986 3007 3026 3043", "structure_Å": "C1 0.00 0.00 1.16; N2 -1.08 -0.18 2.00; C3 -1.00 -1.05 3.18; H4 -0.20 -1.78 3.01; H5 -0.78 -0.45 4.07; H6 -1.96 -1.57 3.30; C7 -2.06 0.93 1.93; H8 -1.63 1.79 2.49; C9 -3.43 0.52 2.47; H10 -3.43 0.51 3.59; O11 -3.83 -0.70 2.01; N12 -4.47 1.58 2.09; C13 -5.66 1.40 2.96; H14 -5.99 0.35 2.88; H15 -6.47 2.05 2.61; H16 -5.40 1.64 4.01; C17 -3.98 2.98 2.17; H18 -2.81 3.58 1.37; H19 -3.28 3.09 3.02; H20 -4.83 3.66 2.35; Co(s) -1.26 -0.86 0.00; Co(s) 0.06 1.41 -0.02; Co(s) 1.28 -0.83 0.10; Co(s) -2.37 1.33 0.00; Co(s) -3.74 -0.86 0.12; Co(s) -4.92 1.35 0.06; Co(s) -3.70 3.47 0.13"}}, "doubts": ["Some of these results are doubtful; see the notes after them."], "notes_on_the_results": {"doubts": ["The top changes the cell's moment by -3.3 μB in rev-vdW-DF2, but by -1.2 in r²SCAN+rVV10, so their magnetic states may differ."]}, "run_times": ["a search for a fragment's poses with the learned potential PET-MAD (84 atoms): 1,089 s on 16 vCPUs (Intel Xeon).", "a search for a step's saddles with the learned potential PET-MAD (84 atoms): 800 s on 16 vCPUs (Intel Xeon).", "rev-vdW-DF2 search for a saddle and its ends in our DFT code, with the learned potential PET-MAD choosing the steps (84 atoms): 691 s on 16 vCPUs (AMD EPYC).", "rev-vdW-DF2 relaxation of a slab in our DFT code (64 atoms): 82 s on 16 vCPUs (Intel Xeon).", "rev-vdW-DF2 single point on a slab in our DFT code, with a search for lower electronic states, 3 runs (64 to 84 atoms): 138 to 294 s each on 16 vCPUs (Intel Xeon).", "r²SCAN+rVV10 single point on a slab in our DFT code, with a search for lower electronic states, 2 runs (64 to 84 atoms): 241 to 614 s each on 16 vCPUs (AMD EPYC, Intel Xeon).", "optB88-vdW single point on a slab in our DFT code, with a search for lower electronic states, 2 runs (64 to 84 atoms): 277 to 350 s each on 16 vCPUs (Intel Xeon).", "RPBE single point on a slab in our DFT code, with a search for lower electronic states, 2 runs (64 to 84 atoms): 124 to 213 s each on 16 vCPUs (AMD EPYC).", "searches for saddles and their ends with a learned potential, and not DFT (84 atoms): 17 s on one shared H100.", "rev-vdW-DF2 force constants of an adsorbate by finite differences in our DFT code, 4 runs (84 atoms): 634 to 1,178 s each on 16 vCPUs (AMD EPYC, Intel Xeon)."]}